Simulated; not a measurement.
{"series": "dissociative adsorption, as the site changes (reaction: Si₃H₈(g) → SiH(SiH₃)₂* + H*; crystal: Si; face: (001)-2×1; cover of the other sites: none)", "what_changes": "the site", "about": "These values are gathered from the members' own records, and the series may have further members that aren't given here. A pair of members is compared in the methods that have both. The methods disagree on it if two put it in opposite orders, each by more than any stated margin, and it's otherwise too close to tell if one is within that margin. Signs are counted likewise. A percentage is null where the mean size is within the margin. Agreement between methods doesn't show that they're right.", "quantities": [{"quantity": "the barrier from the lowest earlier minimum on the surface to the saddle, in eV", "methods_and_checks": ["Plane-wave PAW DFT on slabs in the DFT code, with no zero-point terms. A learned potential proposed the structures, r²SCAN+rVV10 converged them, and any other method is a single point on those. This sort of step missed our check against measurements. Against 3 measured activation energies of hydrides' and HCl's sticking on Si(001) and Ge(001), with zero-point terms added and the lowest of our mechanisms for each, r²SCAN+rVV10 was off by 0.33 eV on average (98% of their mean size), and too low in each. On the same structures the error was 0.26 eV (77%) in HSE06-D3(BJ), 0.21 eV (62%) in rev-vdW-DF2, 0.19 eV (57%) in RPBE. An apparent activation energy of sticking is only a rough measure of the saddle's energy from the gas. RPBE has no dispersion term, so can put a state that dispersion binds, as it does a large adsorbed molecule, far too high. The methods' agreement is therefore also counted without it."], "members": [{"member": "at neighbouring atoms of two dimers in one row (bare Si and bare Si)", "note": "Its own record lists a doubt.", "r²SCAN+rVV10": 0.42, "HSE06-D3(BJ)": 0.52, "rev-vdW-DF2": 0.39, "RPBE": 0.22}, {"member": "at the two atoms of one dimer (bare Si and bare Si)", "note": "Its own record lists a doubt.", "r²SCAN+rVV10": 0.28, "HSE06-D3(BJ)": 0.35, "rev-vdW-DF2": 0.35, "RPBE": 0.07}], "agreement": {"margin": 0.03, "all methods but RPBE": {"on_each_member's_sign": {"agree": 2, "disagree": 0}, "on_each_pair's_order": {"agree": 1, "disagree": 0}}, "all methods": {"on_each_member's_sign": {"agree": 2, "disagree": 0}, "on_each_pair's_order": {"agree": 1, "disagree": 0}}, "HSE06-D3(BJ) against r²SCAN+rVV10": {"on_each_member's_sign": {"agree": 2, "disagree": 0}, "on_each_pair's_order": {"agree": 1, "disagree": 0}, "mean_difference": 0.085, "mean_absolute_difference_as_percent_of_the_mean_size": 24.3, "mean_absolute_difference_in_changes_between_members_as_percent_of_their_mean_size": 21.4}, "rev-vdW-DF2 against r²SCAN+rVV10": {"on_each_member's_sign": {"agree": 2, "disagree": 0}, "on_each_pair's_order": {"agree": 1, "disagree": 0}, "mean_difference": 0.02, "mean_absolute_difference_as_percent_of_the_mean_size": 14.3, "mean_absolute_difference_in_changes_between_members_as_percent_of_their_mean_size": 71.4}, "RPBE against r²SCAN+rVV10": {"on_each_member's_sign": {"agree": 2, "disagree": 0}, "on_each_pair's_order": {"agree": 1, "disagree": 0}, "mean_difference": -0.205, "mean_absolute_difference_as_percent_of_the_mean_size": 58.6, "mean_absolute_difference_in_changes_between_members_as_percent_of_their_mean_size": 7.1}}}, {"quantity": "the largest rise on the whole way from the reactants to the products, any desorption included, in eV", "methods_and_checks": ["Plane-wave PAW DFT on slabs in the DFT code, with no zero-point terms. A learned potential proposed the structures, r²SCAN+rVV10 converged them, and any other method is a single point on those. This sort of step missed our check against measurements. Against 3 measured activation energies of hydrides' and HCl's sticking on Si(001) and Ge(001), with zero-point terms added and the lowest of our mechanisms for each, r²SCAN+rVV10 was off by 0.33 eV on average (98% of their mean size), and too low in each. On the same structures the error was 0.26 eV (77%) in HSE06-D3(BJ), 0.21 eV (62%) in rev-vdW-DF2, 0.19 eV (57%) in RPBE. An apparent activation energy of sticking is only a rough measure of the saddle's energy from the gas. RPBE has no dispersion term, so can put a state that dispersion binds, as it does a large adsorbed molecule, far too high. The methods' agreement is therefore also counted without it."], "members": [{"member": "at neighbouring atoms of two dimers in one row (bare Si and bare Si)", "note": "Its own record lists a doubt.", "r²SCAN+rVV10": 0.42, "HSE06-D3(BJ)": 0.52, "rev-vdW-DF2": 0.39, "RPBE": 0.37}, {"member": "at the two atoms of one dimer (bare Si and bare Si)", "note": "Its own record lists a doubt.", "r²SCAN+rVV10": 0.28, "HSE06-D3(BJ)": 0.35, "rev-vdW-DF2": 0.35, "RPBE": 0.25}], "agreement": {"margin": 0.03, "all methods but RPBE": {"on_each_member's_sign": {"agree": 2, "disagree": 0}, "on_each_pair's_order": {"agree": 1, "disagree": 0}}, "all methods": {"on_each_member's_sign": {"agree": 2, "disagree": 0}, "on_each_pair's_order": {"agree": 1, "disagree": 0}}, "HSE06-D3(BJ) against r²SCAN+rVV10": {"on_each_member's_sign": {"agree": 2, "disagree": 0}, "on_each_pair's_order": {"agree": 1, "disagree": 0}, "mean_difference": 0.085, "mean_absolute_difference_as_percent_of_the_mean_size": 24.3, "mean_absolute_difference_in_changes_between_members_as_percent_of_their_mean_size": 21.4}, "rev-vdW-DF2 against r²SCAN+rVV10": {"on_each_member's_sign": {"agree": 2, "disagree": 0}, "on_each_pair's_order": {"agree": 1, "disagree": 0}, "mean_difference": 0.02, "mean_absolute_difference_as_percent_of_the_mean_size": 14.3, "mean_absolute_difference_in_changes_between_members_as_percent_of_their_mean_size": 71.4}, "RPBE against r²SCAN+rVV10": {"on_each_member's_sign": {"agree": 2, "disagree": 0}, "on_each_pair's_order": {"agree": 1, "disagree": 0}, "mean_difference": -0.04, "mean_absolute_difference_as_percent_of_the_mean_size": 11.4, "mean_absolute_difference_in_changes_between_members_as_percent_of_their_mean_size": 14.3}}}, {"quantity": "the saddle's energy from the gas, in eV", "methods_and_checks": ["Plane-wave PAW DFT on slabs in the DFT code, with no zero-point terms. A learned potential proposed the structures, r²SCAN+rVV10 converged them, and any other method is a single point on those. This sort of step missed our check against measurements. Against 3 measured activation energies of hydrides' and HCl's sticking on Si(001) and Ge(001), with zero-point terms added and the lowest of our mechanisms for each, r²SCAN+rVV10 was off by 0.33 eV on average (98% of their mean size), and too low in each. On the same structures the error was 0.26 eV (77%) in HSE06-D3(BJ), 0.21 eV (62%) in rev-vdW-DF2, 0.19 eV (57%) in RPBE. An apparent activation energy of sticking is only a rough measure of the saddle's energy from the gas. RPBE has no dispersion term, so can put a state that dispersion binds, as it does a large adsorbed molecule, far too high. The methods' agreement is therefore also counted without it."], "members": [{"member": "at neighbouring atoms of two dimers in one row (bare Si and bare Si)", "note": "Its own record lists a doubt.", "r²SCAN+rVV10": -0.33, "HSE06-D3(BJ)": -0.49, "rev-vdW-DF2": -0.34, "RPBE": 0.37}, {"member": "at the two atoms of one dimer (bare Si and bare Si)", "note": "Its own record lists a doubt.", "r²SCAN+rVV10": -0.5, "HSE06-D3(BJ)": -0.69, "rev-vdW-DF2": -0.43, "RPBE": 0.25}], "agreement": {"margin": 0.03, "all methods but RPBE": {"on_each_member's_sign": {"agree": 2, "disagree": 0}, "on_each_pair's_order": {"agree": 1, "disagree": 0}}, "all methods": {"on_each_member's_sign": {"agree": 0, "disagree": 2}, "on_each_pair's_order": {"agree": 1, "disagree": 0}}, "HSE06-D3(BJ) against r²SCAN+rVV10": {"on_each_member's_sign": {"agree": 2, "disagree": 0}, "on_each_pair's_order": {"agree": 1, "disagree": 0}, "mean_difference": -0.175, "mean_absolute_difference_as_percent_of_the_mean_size": 42.2, "mean_absolute_difference_in_changes_between_members_as_percent_of_their_mean_size": 17.6}, "rev-vdW-DF2 against r²SCAN+rVV10": {"on_each_member's_sign": {"agree": 2, "disagree": 0}, "on_each_pair's_order": {"agree": 1, "disagree": 0}, "mean_difference": 0.03, "mean_absolute_difference_as_percent_of_the_mean_size": 9.6, "mean_absolute_difference_in_changes_between_members_as_percent_of_their_mean_size": 47.1}, "RPBE against r²SCAN+rVV10": {"on_each_member's_sign": {"agree": 0, "disagree": 2}, "on_each_pair's_order": {"agree": 1, "disagree": 0}, "mean_difference": 0.725, "mean_absolute_difference_as_percent_of_the_mean_size": 174.7, "mean_absolute_difference_in_changes_between_members_as_percent_of_their_mean_size": 29.4}}}, {"quantity": "the adsorption energy, in eV", "methods_and_checks": ["Plane-wave PAW DFT on slabs in the DFT code, with no zero-point terms. A learned potential proposed the structures, r²SCAN+rVV10 converged them, and any other method is a single point on those. This sort of step missed our check against measurements. Against 3 measured activation energies of hydrides' and HCl's sticking on Si(001) and Ge(001), with zero-point terms added and the lowest of our mechanisms for each, r²SCAN+rVV10 was off by 0.33 eV on average (98% of their mean size), and too low in each. On the same structures the error was 0.26 eV (77%) in HSE06-D3(BJ), 0.21 eV (62%) in rev-vdW-DF2, 0.19 eV (57%) in RPBE. An apparent activation energy of sticking is only a rough measure of the saddle's energy from the gas. RPBE has no dispersion term, so can put a state that dispersion binds, as it does a large adsorbed molecule, far too high. The methods' agreement is therefore also counted without it."], "members": [{"member": "at neighbouring atoms of two dimers in one row (bare Si and bare Si)", "note": "Its own record lists a doubt.", "r²SCAN+rVV10": -0.75, "HSE06-D3(BJ)": -1.01, "rev-vdW-DF2": -0.73, "RPBE": 0.14}, {"member": "at the two atoms of one dimer (bare Si and bare Si)", "note": "Its own record lists a doubt.", "r²SCAN+rVV10": -0.78, "HSE06-D3(BJ)": -1.05, "rev-vdW-DF2": -0.78, "RPBE": 0.19}], "agreement": {"margin": 0.03, "all methods but RPBE": {"on_each_member's_sign": {"agree": 2, "disagree": 0}, "on_each_pair's_order": {"agree": 0, "disagree": 0, "too_close_to_tell": 1}}, "all methods": {"on_each_member's_sign": {"agree": 0, "disagree": 2}, "on_each_pair's_order": {"agree": 0, "disagree": 1}}, "HSE06-D3(BJ) against r²SCAN+rVV10": {"on_each_member's_sign": {"agree": 2, "disagree": 0}, "on_each_pair's_order": {"agree": 0, "disagree": 0, "too_close_to_tell": 1}, "mean_difference": -0.265, "mean_absolute_difference_as_percent_of_the_mean_size": 34.6, "mean_absolute_difference_in_changes_between_members_as_percent_of_their_mean_size": 33.3}, "rev-vdW-DF2 against r²SCAN+rVV10": {"on_each_member's_sign": {"agree": 2, "disagree": 0}, "on_each_pair's_order": {"agree": 0, "disagree": 0, "too_close_to_tell": 1}, "mean_difference": 0.01, "mean_absolute_difference_as_percent_of_the_mean_size": 1.3, "mean_absolute_difference_in_changes_between_members_as_percent_of_their_mean_size": 66.7}, "RPBE against r²SCAN+rVV10": {"on_each_member's_sign": {"agree": 0, "disagree": 2}, "on_each_pair's_order": {"agree": 0, "disagree": 0, "too_close_to_tell": 1}, "mean_difference": 0.93, "mean_absolute_difference_as_percent_of_the_mean_size": 121.6, "mean_absolute_difference_in_changes_between_members_as_percent_of_their_mean_size": 266.7}}}, {"quantity": "the reaction energy, in eV", "methods_and_checks": ["Plane-wave PAW DFT on slabs in the DFT code, with no zero-point terms. A learned potential proposed the structures, r²SCAN+rVV10 converged them, and any other method is a single point on those. This sort of step missed our check against measurements. Against 3 measured activation energies of hydrides' and HCl's sticking on Si(001) and Ge(001), with zero-point terms added and the lowest of our mechanisms for each, r²SCAN+rVV10 was off by 0.33 eV on average (98% of their mean size), and too low in each. On the same structures the error was 0.26 eV (77%) in HSE06-D3(BJ), 0.21 eV (62%) in rev-vdW-DF2, 0.19 eV (57%) in RPBE. An apparent activation energy of sticking is only a rough measure of the saddle's energy from the gas. RPBE has no dispersion term, so can put a state that dispersion binds, as it does a large adsorbed molecule, far too high. The methods' agreement is therefore also counted without it."], "members": [{"member": "at neighbouring atoms of two dimers in one row (bare Si and bare Si)", "note": "Its own record lists a doubt. In RPBE another of its products lies lower.", "r²SCAN+rVV10": -2.71, "HSE06-D3(BJ)": -2.94, "rev-vdW-DF2": -2.31, "RPBE": -1.25}, {"member": "at the two atoms of one dimer (bare Si and bare Si)", "note": "Its own record lists a doubt. In RPBE another of its products lies lower.", "r²SCAN+rVV10": -2.82, "HSE06-D3(BJ)": -3.09, "rev-vdW-DF2": -2.6, "RPBE": -1.56}], "agreement": {"margin": 0.03, "all methods but RPBE": {"on_each_member's_sign": {"agree": 2, "disagree": 0}, "on_each_pair's_order": {"agree": 1, "disagree": 0}}, "all methods": {"on_each_member's_sign": {"agree": 2, "disagree": 0}, "on_each_pair's_order": {"agree": 1, "disagree": 0}}, "HSE06-D3(BJ) against r²SCAN+rVV10": {"on_each_member's_sign": {"agree": 2, "disagree": 0}, "on_each_pair's_order": {"agree": 1, "disagree": 0}, "mean_difference": -0.25, "mean_absolute_difference_as_percent_of_the_mean_size": 9.0, "mean_absolute_difference_in_changes_between_members_as_percent_of_their_mean_size": 36.4}, "rev-vdW-DF2 against r²SCAN+rVV10": {"on_each_member's_sign": {"agree": 2, "disagree": 0}, "on_each_pair's_order": {"agree": 1, "disagree": 0}, "mean_difference": 0.31, "mean_absolute_difference_as_percent_of_the_mean_size": 11.2, "mean_absolute_difference_in_changes_between_members_as_percent_of_their_mean_size": 163.6}, "RPBE against r²SCAN+rVV10": {"on_each_member's_sign": {"agree": 2, "disagree": 0}, "on_each_pair's_order": {"agree": 1, "disagree": 0}, "mean_difference": 1.36, "mean_absolute_difference_as_percent_of_the_mean_size": 49.2, "mean_absolute_difference_in_changes_between_members_as_percent_of_their_mean_size": 181.8}}}]}